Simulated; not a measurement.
{"formula": "SmScO3", "space_group": "Pnma", "property": "relaxed structure and ground state", "method": {"name": "PBEsol", "program": "our DFT code", "in_general": "The crystal is relaxed with density functional theory in our DFT code, a plane-wave PAW code, using PBEsol, a GGA functional, with spin. DFT starts from a learned potential's guess (PET-MAD or PET-OMat) where that lies near the starting structure, and from the starting structure too where the guess goes far. A few collinear magnetic orders are tried wherever a moment survives, and the relaxation keeps the starting symmetry unless such an order lowers it. All this is at 0 K, for perfectly ordered crystals, without zero-point energy, spin–orbit coupling, a Hubbard U or long-range dispersion forces.", "caveats": ["Holding 4f in the core can leave false steps in formation energy against La and Lu, which keep it in the valence. We haven't measured them in PBEsol. A frozen 4f shell overstates the lanthanides' contraction. In our r²SCAN tests against measured cells, insulators' volumes were typically 2% too large with Pr or Nd and 1 to 2% too small with Dy to Tm, against 0.5% too large with Y, La or Lu.", "Our PAW files hold the 4f electrons of Sm in the core, as those of a trivalent ion, so its 4f moments and levels are left out unless a method treats that shell by name."]}, "notes": ["Sm is calculated as trivalent, with its 4f electrons held in the core, so their moment and levels are left out. Its PAW file is pslibrary's, regenerated by Quantum ESPRESSO 7.5's atomic code with an added f projector that was set by agreement with VASP.", "Holding 4f in the core can leave false steps in formation energy against La and Lu, which keep it in the valence. We haven't measured them in PBEsol. A frozen 4f shell overstates the lanthanides' contraction. In our r²SCAN tests against measured cells, insulators' volumes were typically 2% too large with Pr or Nd and 1 to 2% too small with Dy to Tm, against 0.5% too large with Y, La or Lu."], "structure": {"cell": {"a": 5.745, "b": 7.923, "c": 5.483}, "sites": [["Sm", "4c", 0.0607, 0.25, 0.4819], ["Sc", "4a", 0, 0, 0], ["O", "4c", 0.4538, 0.25, 0.6174], ["O", "8d", 0.1976, 0.5618, 0.6958]], "relaxed_in": "PBEsol", "starting_structure": "a measured one from the Crystallography Open Database", "before_relaxation": {"space_group": "Pnma", "cell": {"a": 5.762, "b": 7.967, "c": 5.534}, "sites": [["Sm", "4c", 0.0569, 0.25, 0.4854], ["Sc", "4a", 0, 0, 0], ["O", "4c", 0.4512, 0.25, 0.6118], ["O", "8d", 0.1944, 0.5606, 0.6986]]}}, "values": {"volume_Å3_per_atom": 12.48, "density_g_per_cm3": 6.48, "formation_energy_eV_per_atom": -3.588, "band_gap_eV": 4.44, "least_direct_gap_eV": 4.44, "magnetic_order_without_4f_moments": "none"}, "measured": ["Measured at an unlisted temperature: a = 5.762 Å, b = 7.967 Å and c = 5.534 Å (Liferovich and Mitchell, Journal of Solid State Chemistry 177, 2188, 2004; COD 1532830). The relaxed volume is 1.8% smaller. In the measured cell, the relaxed fractional coordinates put every atom within 0.04 Å of its measured place."], "notes_on_the_results": {"notes": ["Relaxed SmScO₃: space group Pnma, 20 atoms in the primitive cell, 12.48 Å³ per atom, 6.48 g/cm³", "Neighbours: Sm has 8 O at 2.28 to 2.85 Å [1 more O at 3.34 Å]. Sc has 6 O (2 at 2.08 and 4 at 2.10 Å) [ScO₆ octahedron]. O1 has 2 Sc at 2.10 Å and 2 Sm at 2.28 and 2.38 Å. O2 has 2 Sc at 2.08 and 2.10 Å (144° apart) and 3 Sm (1 at 2.32, 1 at 2.57 and 1 at 2.85 Å). The shortest Sm–Sc distance is 3.21 Å, Sm–Sm 3.84 Å and Sc–Sc 3.96 Å.", "Formation energy: −3.588 eV per atom, from rhombohedral Sm (space group R-3m), hcp Sc (space group P6_3/mmc) and O₂ molecules.", "Magnetism: no moments survive from a start with parallel spins. Sm's 4f moment is left out, since its 4f electrons are held in the core.", "Band gap (PBEsol): 4.44 eV, direct, at Γ."]}, "run_times": {"this_calculation": ["Our DFT code, PBEsol single point, 2 runs (20 atoms): 10 s (150 k-points) and 11 s (36 k-points, spin-polarised) on 4 vCPUs (AMD EPYC).", "Our DFT code, PBEsol relaxation (20 atoms, 36 k-points, 6 steps): 23 s on 4 vCPUs (AMD EPYC).", "Our DFT code, PBEsol single point with band energies, 2 runs (20 atoms, 36 k-points): 6 s (bands at 5 k-points) and 16 s (bands at 70 k-points) on 4 vCPUs (AMD EPYC).", "Together these used 4.4 vCPU-minutes."]}}